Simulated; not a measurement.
{"material": "amorphous Zr₀.₉La₀.₁O₁.₁₉N₀.₅₁ on GaN", "family": "amorphous insulators on GaN and silicon carbide", "design": {"channel": "GaN", "host": "Zr", "guest": "La", "share": 0.1, "nitrogen": 0.3}, "what": "one periodic stack of amorphous Zr₀.₉La₀.₁O₁.₁₉N₀.₅₁ and GaN(0001), with two interfaces", "formula": "Ga120La4Zr36H18N142O54", "method": "Quenched from the melt with the learned potential PET-MAD, and partly relaxed in r²SCAN with the channel's inner planes held. The barriers use this stack's line-up, HSE06 edges for the channel, and dielectric-dependent PBE0 edges for the vibrating glass. The channel is two mirrored halves, whose backs are capped with hydrogen and face each other across a gap.", "check_against_measurements": {"summary": "Barriers for holes were compared with 18 photoemission values from three groups, mostly of simple oxides on GaN. A change of insulator within one group's values was 0.63 eV off, against 1.03 eV for predicting no change, but among the metal oxides alone it was hardly better than predicting no change. Barriers for electrons failed the same check (1.6 eV off, no better than no change), and oxynitrides, the interface's own dipole and the other properties are unchecked.", "properties": {"barrier for holes": {"bar": "missed, with an error in a change of 0.63 eV, where 0.5 was allowed and predicting no change gives 1.03", "least_change_taken_as_resolved": "0.65 eV"}}, "failed": {"barrier for electrons": "an error in a change of 1.63 eV, against a bar of 0.50 and 1.60 for predicting no change"}}, "known_limit": "Against 12 measured cases on GaN and SiC, ten of this method's conduction edges were within about 0.8 eV, as often high as low. MgO's was about 3 eV too low, and that of an oxide of Al and Ti 1.5 eV too high. So a change in the barrier for electrons between insulators was no better than predicting none.", "caveats": ["By our own rule, a cell is partly crystallised if its cations' strongest Bragg peak is over half a perfect crystal's. Glassy ones have 0.15 to 0.4 of it, and some lie between.", "The hybrid's gaps of these glasses can miss those of real films by about 2 eV either way. Silica's is 9.9 eV against a measured 8.9 (Afanas'ev and Stesmans, 2000), and MgO's barriers on GaN are 2.3 eV for holes and 0.1 for electrons, against a measured 1.2 and 2.8 (Supardan and colleagues, 2019)."], "against_photoemission": "This very pair wasn't compared. In the check's ZrO₂ on GaN, the insulator's conduction edge over the channel's valence edge is 0.32 eV below one group's measured value, and the barrier for holes is 0.75 eV above one group's measured value. Nitrogen moves the valence edge, and this design may miss by another amount.", "quench_ps": 13.8, "partly_crystallised": false, "strongest_bragg_peak_of_the_cations": 0.269, "barriers_ev": {"electrons": 1.066, "holes": -0.47}, "r2scan_gap_at_one_k_point_ev": 1.413, "largest_force_left_ev_angstrom": 0.07, "structure_from_learned_potential": {"lattice_angstrom": [[9.567, 5.524, 0.0], [-9.567, 5.524, 0.0], [0.0, 0.0, 45.273]], "sites_fractional": [["Ga", 0.0016, 0.5084, 0.6218], ["Ga", 0.165, 0.8351, 0.6195], ["Ga", 0.9979, 0.9989, 0.6206], ["Ga", 0.1629, 0.335, 0.6199], ["Ga", 0.3355, 0.6729, 0.6211], ["Ga", 0.3238, 0.1668, 0.6221], ["Ga", 0.4994, 0.5038, 0.6129], ["Ga", 0.6629, 0.8434, 0.6208], ["Ga", 0.4929, 0.9996, 0.6228], ["Ga", 0.671, 0.3405, 0.6231], ["Ga", 0.8325, 0.669, 0.6239], ["Ga", 0.8332, 0.167, 0.6091], ["N", 0.1679, 0.6693, 0.6057], ["N", 0.3316, 0.0056, 0.6064], ["N", 0.1623, 0.1695, 0.6058], ["N", 0.33, 0.5008, 0.6057], ["N", 0.4975, 0.8388, 0.6051], ["N", 0.4979, 0.3331, 0.6079], ["N", 0.6668, 0.6733, 0.6069], ["N", 0.8337, 0.0, 0.6037], ["N", 0.6634, 0.1678, 0.6068], ["N", 0.8342, 0.505, 0.6066], ["N", 0.9966, 0.8328, 0.6059], ["N", 0.9992, 0.34, 0.6058], ["Ga", 0.1669, 0.6673, 0.5628], ["Ga", 0.3329, 0.0002, 0.5631], ["Ga", 0.1661, 0.1664, 0.5627], ["Ga", 0.3318, 0.5006, 0.5618], ["Ga", 0.4997, 0.8343, 0.5627], ["Ga", 0.4997, 0.3312, 0.5626], ["Ga", 0.6696, 0.6696, 0.5625], ["Ga", 0.8337, 0.9973, 0.5609], ["Ga", 0.6627, 0.1662, 0.5621], ["Ga", 0.8339, 0.5014, 0.5635], ["Ga", 0.9994, 0.8326, 0.563], ["Ga", 0.0025, 0.3373, 0.5614], ["N", 0.0, 0.5, 0.5482], ["N", 0.1667, 0.8333, 0.5482], ["N", 0.0, 0.0, 0.5482], ["N", 0.1667, 0.3333, 0.5482], ["N", 0.3333, 0.6667, 0.5482], ["N", 0.3333, 0.1667, 0.5482], ["N", 0.5, 0.5, 0.5482], ["N", 0.6667, 0.8333, 0.5482], ["N", 0.5, 0.0, 0.5482], ["N", 0.6667, 0.3333, 0.5482], ["N", 0.8333, 0.6667, 0.5482], ["N", 0.8333, 0.1667, 0.5482], ["Ga", 0.0, 0.5, 0.505], ["Ga", 0.1667, 0.8333, 0.505], ["Ga", 0.0, 0.0, 0.505], ["Ga", 0.1667, 0.3333, 0.505], ["Ga", 0.3333, 0.6667, 0.505], ["Ga", 0.3333, 0.1667, 0.505], ["Ga", 0.5, 0.5, 0.505], ["Ga", 0.6667, 0.8333, 0.505], ["Ga", 0.5, 0.0, 0.505], ["Ga", 0.6667, 0.3333, 0.505], ["Ga", 0.8333, 0.6667, 0.505], ["Ga", 0.8333, 0.1667, 0.505], ["N", 0.1667, 0.6667, 0.4909], ["N", 0.3333, 1.0, 0.4909], ["N", 0.1667, 0.1667, 0.4909], ["N", 0.3333, 0.5, 0.4909], ["N", 0.5, 0.8333, 0.4909], ["N", 0.5, 0.3333, 0.4909], ["N", 0.6667, 0.6667, 0.4909], ["N", 0.8333, 1.0, 0.4909], ["N", 0.6667, 0.1667, 0.4909], ["N", 0.8333, 0.5, 0.4909], ["N", 0.0, 0.8333, 0.4909], ["N", 1.0, 0.3333, 0.4909], ["Ga", 0.1667, 0.6667, 0.4476], ["Ga", 0.3333, 1.0, 0.4476], ["Ga", 0.1667, 0.1667, 0.4476], ["Ga", 0.3333, 0.5, 0.4476], ["Ga", 0.5, 0.8333, 0.4476], ["Ga", 0.5, 0.3333, 0.4476], ["Ga", 0.6667, 0.6667, 0.4476], ["Ga", 0.8333, 1.0, 0.4476], ["Ga", 0.6667, 0.1667, 0.4476], ["Ga", 0.8333, 0.5, 0.4476], ["Ga", 0.0, 0.8333, 0.4476], ["Ga", 1.0, 0.3333, 0.4476], ["N", 0.0, 0.5, 0.4335], ["N", 0.1667, 0.8333, 0.4335], ["N", 0.0, 0.0, 0.4335], ["N", 0.1667, 0.3333, 0.4335], ["N", 0.3333, 0.6667, 0.4335], ["N", 0.3333, 0.1667, 0.4335], ["N", 0.5, 0.5, 0.4335], ["N", 0.6667, 0.8333, 0.4335], ["N", 0.5, 0.0, 0.4335], ["N", 0.6667, 0.3333, 0.4335], ["N", 0.8333, 0.6667, 0.4335], ["N", 0.8333, 0.1667, 0.4335], ["Ga", 0.0, 0.5, 0.3903], ["Ga", 0.1667, 0.8333, 0.3903], ["Ga", 0.0, 0.0, 0.3903], ["Ga", 0.1667, 0.3333, 0.3903], ["Ga", 0.3333, 0.6667, 0.3903], ["Ga", 0.3333, 0.1667, 0.3903], ["Ga", 0.5, 0.5, 0.3903], ["Ga", 0.6667, 0.8333, 0.3903], ["Ga", 0.5, 0.0, 0.3903], ["Ga", 0.6667, 0.3333, 0.3903], ["Ga", 0.8333, 0.6667, 0.3903], ["Ga", 0.8333, 0.1667, 0.3903], ["N", 0.1667, 0.6667, 0.3761], ["N", 0.3333, 1.0, 0.3761], ["N", 0.1667, 0.1667, 0.3761], ["N", 0.3333, 0.5, 0.3761], ["N", 0.5, 0.8333, 0.3761], ["N", 0.5, 0.3333, 0.3761], ["N", 0.6667, 0.6667, 0.3761], ["N", 0.8333, 1.0, 0.3761], ["N", 0.6667, 0.1667, 0.3761], ["N", 0.8333, 0.5, 0.3761], ["N", 0.0, 0.8333, 0.3761], ["N", 1.0, 0.3333, 0.3761], ["H", 0.3333, 1.0, 0.3536], ["H", 0.1667, 0.1667, 0.3536], ["H", 0.3333, 0.5, 0.3536], ["H", 0.5, 0.8333, 0.3536], ["H", 0.6667, 0.6667, 0.3536], ["H", 0.6667, 0.1667, 0.3536], ["H", 0.8333, 0.5, 0.3536], ["H", 0.0, 0.8333, 0.3536], ["H", 1.0, 0.3333, 0.3536], ["Ga", 0.0047, 0.4964, 0.9964], ["Ga", 0.1707, 0.8322, 0.0009], ["Ga", 0.0038, 0.9964, 0.0001], ["Ga", 0.1687, 0.3313, 0.0076], ["Ga", 0.3371, 0.6658, 0.9989], ["Ga", 0.3387, 0.1654, 0.9995], ["Ga", 0.5042, 0.4971, 0.9982], ["Ga", 0.6681, 0.8286, 0.0004], ["Ga", 0.5026, 0.9985, 0.0011], ["Ga", 0.6711, 0.3308, 0.9996], ["Ga", 0.8353, 0.6613, 0.0014], ["Ga", 0.8321, 0.1578, 0.0009], ["N", 0.1688, 0.6625, 0.0131], ["N", 0.3347, 0.9986, 0.0147], ["N", 0.1709, 0.1648, 0.0142], ["N", 0.3366, 0.4992, 0.0136], ["N", 0.5016, 0.8307, 0.0142], ["N", 0.503, 0.3314, 0.0139], ["N", 0.6685, 0.6626, 0.0146], ["N", 0.8368, 0.9949, 0.0143], ["N", 0.6691, 0.1636, 0.0148], ["N", 0.8397, 0.4953, 0.0142], ["N", 0.0028, 0.8304, 0.0143], ["N", 0.9999, 0.3296, 0.0138], ["Ga", 0.1667, 0.6656, 0.0567], ["Ga", 0.3335, 0.9998, 0.0576], ["Ga", 0.1673, 0.1646, 0.0582], ["Ga", 0.3363, 0.5023, 0.0578], ["Ga", 0.5004, 0.8332, 0.0573], ["Ga", 0.5005, 0.3333, 0.0569], ["Ga", 0.6672, 0.6662, 0.0574], ["Ga", 0.8335, 0.9989, 0.0575], ["Ga", 0.6666, 0.1666, 0.0576], ["Ga", 0.8342, 0.4991, 0.057], ["Ga", 0.0002, 0.8325, 0.0574], ["Ga", 0.9982, 0.3337, 0.0578], ["N", 0.0, 0.5, 0.0715], ["N", 0.1667, 0.8333, 0.0715], ["N", 0.0, 0.0, 0.0715], ["N", 0.1667, 0.3333, 0.0715], ["N", 0.3333, 0.6667, 0.0715], ["N", 0.3333, 0.1667, 0.0715], ["N", 0.5, 0.5, 0.0715], ["N", 0.6667, 0.8333, 0.0715], ["N", 0.5, 0.0, 0.0715], ["N", 0.6667, 0.3333, 0.0715], ["N", 0.8333, 0.6667, 0.0715], ["N", 0.8333, 0.1667, 0.0715], ["Ga", 0.0, 0.5, 0.1147], ["Ga", 0.1667, 0.8333, 0.1147], ["Ga", 0.0, 0.0, 0.1147], ["Ga", 0.1667, 0.3333, 0.1147], ["Ga", 0.3333, 0.6667, 0.1147], ["Ga", 0.3333, 0.1667, 0.1147], ["Ga", 0.5, 0.5, 0.1147], ["Ga", 0.6667, 0.8333, 0.1147], ["Ga", 0.5, 0.0, 0.1147], ["Ga", 0.6667, 0.3333, 0.1147], ["Ga", 0.8333, 0.6667, 0.1147], ["Ga", 0.8333, 0.1667, 0.1147], ["N", 0.1667, 0.6667, 0.1289], ["N", 0.3333, 1.0, 0.1289], ["N", 0.1667, 0.1667, 0.1289], ["N", 0.3333, 0.5, 0.1289], ["N", 0.5, 0.8333, 0.1289], ["N", 0.5, 0.3333, 0.1289], ["N", 0.6667, 0.6667, 0.1289], ["N", 0.8333, 1.0, 0.1289], ["N", 0.6667, 0.1667, 0.1289], ["N", 0.8333, 0.5, 0.1289], ["N", 0.0, 0.8333, 0.1289], ["N", 1.0, 0.3333, 0.1289], ["Ga", 0.1667, 0.6667, 0.1721], ["Ga", 0.3333, 1.0, 0.1721], ["Ga", 0.1667, 0.1667, 0.1721], ["Ga", 0.3333, 0.5, 0.1721], ["Ga", 0.5, 0.8333, 0.1721], ["Ga", 0.5, 0.3333, 0.1721], ["Ga", 0.6667, 0.6667, 0.1721], ["Ga", 0.8333, 1.0, 0.1721], ["Ga", 0.6667, 0.1667, 0.1721], ["Ga", 0.8333, 0.5, 0.1721], ["Ga", 0.0, 0.8333, 0.1721], ["Ga", 1.0, 0.3333, 0.1721], ["N", 0.0, 0.5, 0.1862], ["N", 0.1667, 0.8333, 0.1862], ["N", 0.0, 0.0, 0.1862], ["N", 0.1667, 0.3333, 0.1862], ["N", 0.3333, 0.6667, 0.1862], ["N", 0.3333, 0.1667, 0.1862], ["N", 0.5, 0.5, 0.1862], ["N", 0.6667, 0.8333, 0.1862], ["N", 0.5, 0.0, 0.1862], ["N", 0.6667, 0.3333, 0.1862], ["N", 0.8333, 0.6667, 0.1862], ["N", 0.8333, 0.1667, 0.1862], ["Ga", 0.0, 0.5, 0.2295], ["Ga", 0.1667, 0.8333, 0.2295], ["Ga", 0.0, 0.0, 0.2295], ["Ga", 0.1667, 0.3333, 0.2295], ["Ga", 0.3333, 0.6667, 0.2295], ["Ga", 0.3333, 0.1667, 0.2295], ["Ga", 0.5, 0.5, 0.2295], ["Ga", 0.6667, 0.8333, 0.2295], ["Ga", 0.5, 0.0, 0.2295], ["Ga", 0.6667, 0.3333, 0.2295], ["Ga", 0.8333, 0.6667, 0.2295], ["Ga", 0.8333, 0.1667, 0.2295], ["N", 0.1667, 0.6667, 0.2436], ["N", 0.3333, 1.0, 0.2436], ["N", 0.1667, 0.1667, 0.2436], ["N", 0.3333, 0.5, 0.2436], ["N", 0.5, 0.8333, 0.2436], ["N", 0.5, 0.3333, 0.2436], ["N", 0.6667, 0.6667, 0.2436], ["N", 0.8333, 1.0, 0.2436], ["N", 0.6667, 0.1667, 0.2436], ["N", 0.8333, 0.5, 0.2436], ["N", 0.0, 0.8333, 0.2436], ["N", 1.0, 0.3333, 0.2436], ["H", 0.3333, 1.0, 0.2661], ["H", 0.1667, 0.1667, 0.2661], ["H", 0.3333, 0.5, 0.2661], ["H", 0.5, 0.8333, 0.2661], ["H", 0.6667, 0.6667, 0.2661], ["H", 0.6667, 0.1667, 0.2661], ["H", 0.8333, 0.5, 0.2661], ["H", 0.0, 0.8333, 0.2661], ["H", 1.0, 0.3333, 0.2661], ["N", 0.135, 0.8503, 0.7183], ["O", 0.5374, 0.8678, 0.9098], ["Zr", 0.3175, 0.0081, 0.6861], ["O", 0.0249, 0.5766, 0.7923], ["Zr", 0.2246, 0.846, 0.8663], ["O", 0.0995, 0.5924, 0.7174], ["N", 0.9151, 0.8058, 0.7846], ["Zr", 0.0816, 0.9437, 0.7512], ["O", 0.1637, 0.835, 0.6607], ["O", 0.7487, 0.1954, 0.8519], ["Zr", 0.1726, 0.0094, 0.9287], ["O", 0.5691, 0.5856, 0.8306], ["O", 0.4481, 0.9729, 0.8482], ["O", 0.2723, 0.5039, 0.8207], ["Zr", 0.5197, 0.4442, 0.796], ["O", 0.6557, 0.9261, 0.7843], ["O", 0.8448, 0.5967, 0.7217], ["N", 0.9783, 0.9967, 0.6618], ["N", 0.1793, 0.69, 0.9072], ["La", 0.7738, 0.179, 0.7988], ["Zr", 0.7628, 0.6897, 0.747], ["N", 0.3401, 0.9934, 0.9075], ["N", 0.6926, 0.6714, 0.9075], ["N", 0.6746, 0.3225, 0.9579], ["Zr", 0.4105, 0.59, 0.8531], ["O", 0.1761, 0.8302, 0.9591], ["Zr", 0.2375, 0.7652, 0.7438], ["O", 0.8429, 0.5108, 0.9069], ["O", 0.0323, 0.5268, 0.6629], ["Zr", 0.0108, 0.681, 0.6889], ["O", 0.5164, 0.0599, 0.7906], ["Zr", 0.2053, 0.5272, 0.6876], ["O", 0.8649, 0.0218, 0.8224], ["N", 0.5709, 0.8226, 0.8416], ["Zr", 0.661, 0.3164, 0.8689], ["N", 0.0167, 0.4839, 0.9533], ["Zr", 0.7046, 0.8047, 0.8131], ["O", 0.4865, 0.0007, 0.9603], ["O", 0.6025, 0.6606, 0.7776], ["Zr", 0.162, 0.5005, 0.9124], ["N", 0.6724, 0.8834, 0.6614], ["O", 0.9802, 0.2864, 0.9084], ["N", 0.4649, 0.2151, 0.7088], ["Zr", 0.3511, 0.0999, 0.8038], ["O", 0.3761, 0.4128, 0.8706], ["La", 0.8446, 0.9511, 0.9269], ["O", 0.3426, 0.2845, 0.8175], ["O", 0.6492, 0.0333, 0.7204], ["Zr", 0.8941, 0.6327, 0.8094], ["O", 0.5426, 0.3288, 0.904], ["Zr", 0.0133, 0.6674, 0.9348], ["Zr", 0.0226, 0.9745, 0.8247], ["Zr", 0.5263, 0.6684, 0.9314], ["O", 0.365, 0.5923, 0.9009], ["O", 0.7215, 0.5049, 0.7855], ["O", 0.9219, 0.1464, 0.7061], ["Zr", 0.6735, 0.4192, 0.7014], ["O", 0.8438, 0.6414, 0.9609], ["N", 0.8289, 0.6707, 0.6661], ["La", 0.7522, 0.1774, 0.6793], ["O", 0.9841, 0.3304, 0.8222], ["O", 0.1806, 0.1511, 0.9022], ["Zr", 0.4533, 0.6217, 0.7425], ["O", 0.1433, 0.3367, 0.6614], ["O", 0.8322, 0.1464, 0.9602], ["O", 0.7246, 0.2965, 0.726], ["N", 0.4817, 0.0009, 0.6651], ["N", 0.6347, 0.7703, 0.721], ["Zr", 0.4552, 0.8626, 0.8083], ["O", 0.1454, 0.078, 0.7889], ["Zr", 0.5018, 0.1632, 0.9331], ["O", 0.6663, 0.8265, 0.9599], ["Zr", 0.1103, 0.5538, 0.8304], ["O", 0.8171, 0.0333, 0.8822], ["O", 0.6687, 0.1792, 0.9054], ["O", 0.3522, 0.6955, 0.7182], ["O", 0.1056, 0.452, 0.87], ["O", 0.0272, 0.0026, 0.9598], ["Zr", 0.6126, 0.9856, 0.8726], ["O", 0.4957, 0.2288, 0.8447], ["La", 0.1488, 0.2965, 0.7931], ["O", 0.3642, 0.7222, 0.7745], ["Zr", 0.8562, 0.6785, 0.8782], ["N", 0.8999, 0.8918, 0.7278], ["O", 0.2779, 0.1475, 0.6628], ["Zr", 0.3025, 0.2172, 0.8645], ["N", 0.035, 0.6835, 0.8488], ["Zr", 0.8385, 0.2987, 0.9363], ["O", 0.2958, 0.4362, 0.7145], ["O", 0.2959, 0.7245, 0.8416], ["Zr", 0.6687, 0.4978, 0.9344], ["Zr", 0.8055, 0.832, 0.6829], ["O", 0.8521, 0.7842, 0.841], ["O", 0.5663, 0.5003, 0.7286], ["Zr", 0.5034, 0.8396, 0.6876], ["Zr", 0.7969, 0.0035, 0.7391], ["O", 0.1033, 0.1796, 0.8466], ["O", 0.1757, 0.1358, 0.7269], ["N", 0.4541, 0.2433, 0.7689], ["N", 0.2085, 0.003, 0.8433], ["Zr", 0.095, 0.1605, 0.6859], ["O", 0.3958, 0.9437, 0.7238], ["N", 0.0108, 0.8255, 0.9061], ["O", 0.7646, 0.4966, 0.8477], ["N", 0.5156, 0.5131, 0.9571], ["Zr", 0.3751, 0.306, 0.7327], ["Zr", 0.9598, 0.2256, 0.8635], ["O", 0.3509, 0.6747, 0.9577], ["O", 0.9187, 0.1591, 0.7674], ["O", 0.3374, 0.1508, 0.9585], ["O", 0.2388, 0.9046, 0.7773], ["Zr", 0.3577, 0.8368, 0.9314], ["Zr", 0.5364, 0.1388, 0.7411], ["N", 0.6977, 0.346, 0.6637], ["O", 0.3658, 0.435, 0.7689], ["N", 0.3548, 0.6704, 0.6621]]}, "structure_after_r2scan": {"lattice_angstrom": [[9.567, 5.524, 0.0], [-9.567, 5.524, 0.0], [0.0, 0.0, 45.273]], "sites_fractional": [["Ga", 0.0018, 0.508, 0.622], ["Ga", 0.1648, 0.8345, 0.6204], ["Ga", 0.9985, 0.9986, 0.6208], ["Ga", 0.1638, 0.3346, 0.6198], ["Ga", 0.3356, 0.6715, 0.6213], ["Ga", 0.3241, 0.1651, 0.6222], ["Ga", 0.4993, 0.5029, 0.6134], ["Ga", 0.663, 0.8412, 0.6203], ["Ga", 0.4916, 0.9973, 0.6234], ["Ga", 0.6714, 0.341, 0.6232], ["Ga", 0.8343, 0.6693, 0.6234], ["Ga", 0.8332, 0.1657, 0.6092], ["N", 0.1682, 0.6693, 0.6059], ["N", 0.3311, 0.0038, 0.6064], ["N", 0.1633, 0.1694, 0.6056], ["N", 0.3303, 0.5, 0.6054], ["N", 0.4973, 0.8377, 0.605], ["N", 0.4979, 0.3323, 0.6075], ["N", 0.6667, 0.6715, 0.6064], ["N", 0.834, 0.9994, 0.6035], ["N", 0.6637, 0.167, 0.607], ["N", 0.8351, 0.5046, 0.6063], ["N", 0.9987, 0.8336, 0.6057], ["N", 0.9992, 0.339, 0.6057], ["Ga", 0.1671, 0.6678, 0.5632], ["Ga", 0.3326, 0.9999, 0.5634], ["Ga", 0.1663, 0.1664, 0.5629], ["Ga", 0.3319, 0.5007, 0.562], ["Ga", 0.4993, 0.8342, 0.5629], ["Ga", 0.4993, 0.331, 0.563], ["Ga", 0.6692, 0.669, 0.5626], ["Ga", 0.8338, 0.9972, 0.5611], ["Ga", 0.6624, 0.166, 0.5626], ["Ga", 0.8342, 0.5015, 0.5636], ["Ga", 1.0, 0.8328, 0.5632], ["Ga", 0.0026, 0.3374, 0.5617], ["N", 0.0, 0.5, 0.5482], ["N", 0.1667, 0.8333, 0.5482], ["N", 0.0, 0.0, 0.5482], ["N", 0.1667, 0.3333, 0.5482], ["N", 0.3333, 0.6667, 0.5482], ["N", 0.3333, 0.1667, 0.5482], ["N", 0.5, 0.5, 0.5482], ["N", 0.6667, 0.8333, 0.5482], ["N", 0.5, 0.0, 0.5482], ["N", 0.6667, 0.3333, 0.5482], ["N", 0.8333, 0.6667, 0.5482], ["N", 0.8333, 0.1667, 0.5482], ["Ga", 0.0, 0.5, 0.505], ["Ga", 0.1667, 0.8333, 0.505], ["Ga", 0.0, 0.0, 0.505], ["Ga", 0.1667, 0.3333, 0.505], ["Ga", 0.3333, 0.6667, 0.505], ["Ga", 0.3333, 0.1667, 0.505], ["Ga", 0.5, 0.5, 0.505], ["Ga", 0.6667, 0.8333, 0.505], ["Ga", 0.5, 0.0, 0.505], ["Ga", 0.6667, 0.3333, 0.505], ["Ga", 0.8333, 0.6667, 0.505], ["Ga", 0.8333, 0.1667, 0.505], ["N", 0.1667, 0.6667, 0.4909], ["N", 0.3333, 1.0, 0.4909], ["N", 0.1667, 0.1667, 0.4909], ["N", 0.3333, 0.5, 0.4909], ["N", 0.5, 0.8333, 0.4909], ["N", 0.5, 0.3333, 0.4909], ["N", 0.6667, 0.6667, 0.4909], ["N", 0.8333, 1.0, 0.4909], ["N", 0.6667, 0.1667, 0.4909], ["N", 0.8333, 0.5, 0.4909], ["N", 0.0, 0.8333, 0.4909], ["N", 1.0, 0.3333, 0.4909], ["Ga", 0.1667, 0.6667, 0.4476], ["Ga", 0.3333, 1.0, 0.4476], ["Ga", 0.1667, 0.1667, 0.4476], ["Ga", 0.3333, 0.5, 0.4476], ["Ga", 0.5, 0.8333, 0.4476], ["Ga", 0.5, 0.3333, 0.4476], ["Ga", 0.6667, 0.6667, 0.4476], ["Ga", 0.8333, 1.0, 0.4476], ["Ga", 0.6667, 0.1667, 0.4476], ["Ga", 0.8333, 0.5, 0.4476], ["Ga", 0.0, 0.8333, 0.4476], ["Ga", 1.0, 0.3333, 0.4476], ["N", 0.0, 0.5, 0.4335], ["N", 0.1667, 0.8333, 0.4335], ["N", 0.0, 0.0, 0.4335], ["N", 0.1667, 0.3333, 0.4335], ["N", 0.3333, 0.6667, 0.4335], ["N", 0.3333, 0.1667, 0.4335], ["N", 0.5, 0.5, 0.4335], ["N", 0.6667, 0.8333, 0.4335], ["N", 0.5, 0.0, 0.4335], ["N", 0.6667, 0.3333, 0.4335], ["N", 0.8333, 0.6667, 0.4335], ["N", 0.8333, 0.1667, 0.4335], ["Ga", 0.0, 0.5, 0.3903], ["Ga", 0.1667, 0.8333, 0.3903], ["Ga", 0.0, 0.0, 0.3903], ["Ga", 0.1667, 0.3333, 0.3903], ["Ga", 0.3333, 0.6667, 0.3903], ["Ga", 0.3333, 0.1667, 0.3903], ["Ga", 0.5, 0.5, 0.3903], ["Ga", 0.6667, 0.8333, 0.3903], ["Ga", 0.5, 0.0, 0.3903], ["Ga", 0.6667, 0.3333, 0.3903], ["Ga", 0.8333, 0.6667, 0.3903], ["Ga", 0.8333, 0.1667, 0.3903], ["N", 0.1667, 0.6667, 0.3761], ["N", 0.3333, 1.0, 0.3761], ["N", 0.1667, 0.1667, 0.3761], ["N", 0.3333, 0.5, 0.3761], ["N", 0.5, 0.8333, 0.3761], ["N", 0.5, 0.3333, 0.3761], ["N", 0.6667, 0.6667, 0.3761], ["N", 0.8333, 1.0, 0.3761], ["N", 0.6667, 0.1667, 0.3761], ["N", 0.8333, 0.5, 0.3761], ["N", 0.0, 0.8333, 0.3761], ["N", 1.0, 0.3333, 0.3761], ["H", 0.3333, 1.0, 0.3536], ["H", 0.1667, 0.1667, 0.3536], ["H", 0.3333, 0.5, 0.3536], ["H", 0.5, 0.8333, 0.3536], ["H", 0.6667, 0.6667, 0.3536], ["H", 0.6667, 0.1667, 0.3536], ["H", 0.8333, 0.5, 0.3536], ["H", 0.0, 0.8333, 0.3536], ["H", 1.0, 0.3333, 0.3536], ["Ga", 0.0035, 0.4979, 0.9958], ["Ga", 0.1687, 0.8327, 0.0002], ["Ga", 0.0018, 0.9972, 0.9996], ["Ga", 0.1679, 0.3321, 0.0072], ["Ga", 0.3359, 0.6676, 0.9986], ["Ga", 0.3368, 0.1656, 0.9991], ["Ga", 0.5027, 0.4992, 0.9975], ["Ga", 0.6672, 0.8303, 0.9996], ["Ga", 0.5006, 0.9986, 0.0002], ["Ga", 0.6688, 0.3313, 0.999], ["Ga", 0.8334, 0.6616, 0.0007], ["Ga", 0.8301, 0.1602, 0.0016], ["N", 0.1674, 0.6635, 0.013], ["N", 0.3333, 0.9987, 0.0145], ["N", 0.1693, 0.165, 0.014], ["N", 0.3356, 0.5005, 0.0136], ["N", 0.5013, 0.8321, 0.014], ["N", 0.501, 0.3327, 0.0136], ["N", 0.668, 0.6648, 0.0142], ["N", 0.8355, 0.9964, 0.0142], ["N", 0.6659, 0.1638, 0.0148], ["N", 0.8382, 0.4961, 0.0139], ["N", 0.0011, 0.8311, 0.0139], ["N", 0.9996, 0.3314, 0.0138], ["Ga", 0.1662, 0.6657, 0.0564], ["Ga", 0.3334, 0.9997, 0.0572], ["Ga", 0.1673, 0.1647, 0.0579], ["Ga", 0.3362, 0.5025, 0.0575], ["Ga", 0.5004, 0.8336, 0.057], ["Ga", 0.5006, 0.3337, 0.0565], ["Ga", 0.667, 0.6665, 0.0569], ["Ga", 0.8332, 0.9987, 0.0572], ["Ga", 0.6657, 0.1665, 0.0574], ["Ga", 0.8341, 0.4991, 0.0567], ["Ga", 0.9999, 0.8325, 0.0571], ["Ga", 0.9982, 0.3341, 0.0577], ["N", 0.0, 0.5, 0.0715], ["N", 0.1667, 0.8333, 0.0715], ["N", 0.0, 0.0, 0.0715], ["N", 0.1667, 0.3333, 0.0715], ["N", 0.3333, 0.6667, 0.0715], ["N", 0.3333, 0.1667, 0.0715], ["N", 0.5, 0.5, 0.0715], ["N", 0.6667, 0.8333, 0.0715], ["N", 0.5, 0.0, 0.0715], ["N", 0.6667, 0.3333, 0.0715], ["N", 0.8333, 0.6667, 0.0715], ["N", 0.8333, 0.1667, 0.0715], ["Ga", 0.0, 0.5, 0.1147], ["Ga", 0.1667, 0.8333, 0.1147], ["Ga", 0.0, 0.0, 0.1147], ["Ga", 0.1667, 0.3333, 0.1147], ["Ga", 0.3333, 0.6667, 0.1147], ["Ga", 0.3333, 0.1667, 0.1147], ["Ga", 0.5, 0.5, 0.1147], ["Ga", 0.6667, 0.8333, 0.1147], ["Ga", 0.5, 0.0, 0.1147], ["Ga", 0.6667, 0.3333, 0.1147], ["Ga", 0.8333, 0.6667, 0.1147], ["Ga", 0.8333, 0.1667, 0.1147], ["N", 0.1667, 0.6667, 0.1289], ["N", 0.3333, 1.0, 0.1289], ["N", 0.1667, 0.1667, 0.1289], ["N", 0.3333, 0.5, 0.1289], ["N", 0.5, 0.8333, 0.1289], ["N", 0.5, 0.3333, 0.1289], ["N", 0.6667, 0.6667, 0.1289], ["N", 0.8333, 1.0, 0.1289], ["N", 0.6667, 0.1667, 0.1289], ["N", 0.8333, 0.5, 0.1289], ["N", 0.0, 0.8333, 0.1289], ["N", 1.0, 0.3333, 0.1289], ["Ga", 0.1667, 0.6667, 0.1721], ["Ga", 0.3333, 1.0, 0.1721], ["Ga", 0.1667, 0.1667, 0.1721], ["Ga", 0.3333, 0.5, 0.1721], ["Ga", 0.5, 0.8333, 0.1721], ["Ga", 0.5, 0.3333, 0.1721], ["Ga", 0.6667, 0.6667, 0.1721], ["Ga", 0.8333, 1.0, 0.1721], ["Ga", 0.6667, 0.1667, 0.1721], ["Ga", 0.8333, 0.5, 0.1721], ["Ga", 0.0, 0.8333, 0.1721], ["Ga", 1.0, 0.3333, 0.1721], ["N", 0.0, 0.5, 0.1862], ["N", 0.1667, 0.8333, 0.1862], ["N", 0.0, 0.0, 0.1862], ["N", 0.1667, 0.3333, 0.1862], ["N", 0.3333, 0.6667, 0.1862], ["N", 0.3333, 0.1667, 0.1862], ["N", 0.5, 0.5, 0.1862], ["N", 0.6667, 0.8333, 0.1862], ["N", 0.5, 0.0, 0.1862], ["N", 0.6667, 0.3333, 0.1862], ["N", 0.8333, 0.6667, 0.1862], ["N", 0.8333, 0.1667, 0.1862], ["Ga", 0.0, 0.5, 0.2295], ["Ga", 0.1667, 0.8333, 0.2295], ["Ga", 0.0, 0.0, 0.2295], ["Ga", 0.1667, 0.3333, 0.2295], ["Ga", 0.3333, 0.6667, 0.2295], ["Ga", 0.3333, 0.1667, 0.2295], ["Ga", 0.5, 0.5, 0.2295], ["Ga", 0.6667, 0.8333, 0.2295], ["Ga", 0.5, 0.0, 0.2295], ["Ga", 0.6667, 0.3333, 0.2295], ["Ga", 0.8333, 0.6667, 0.2295], ["Ga", 0.8333, 0.1667, 0.2295], ["N", 0.1667, 0.6667, 0.2436], ["N", 0.3333, 1.0, 0.2436], ["N", 0.1667, 0.1667, 0.2436], ["N", 0.3333, 0.5, 0.2436], ["N", 0.5, 0.8333, 0.2436], ["N", 0.5, 0.3333, 0.2436], ["N", 0.6667, 0.6667, 0.2436], ["N", 0.8333, 1.0, 0.2436], ["N", 0.6667, 0.1667, 0.2436], ["N", 0.8333, 0.5, 0.2436], ["N", 0.0, 0.8333, 0.2436], ["N", 1.0, 0.3333, 0.2436], ["H", 0.3333, 1.0, 0.2661], ["H", 0.1667, 0.1667, 0.2661], ["H", 0.3333, 0.5, 0.2661], ["H", 0.5, 0.8333, 0.2661], ["H", 0.6667, 0.6667, 0.2661], ["H", 0.6667, 0.1667, 0.2661], ["H", 0.8333, 0.5, 0.2661], ["H", 0.0, 0.8333, 0.2661], ["H", 1.0, 0.3333, 0.2661], ["N", 0.1329, 0.848, 0.7202], ["O", 0.5329, 0.8725, 0.9074], ["Zr", 0.318, 0.0081, 0.6875], ["O", 0.023, 0.5732, 0.7929], ["Zr", 0.2164, 0.8476, 0.8661], ["O", 0.0981, 0.5906, 0.7177], ["N", 0.9173, 0.8055, 0.7838], ["Zr", 0.074, 0.9463, 0.7507], ["O", 0.1633, 0.8349, 0.6614], ["O", 0.7424, 0.1994, 0.851], ["Zr", 0.1637, 0.0067, 0.9285], ["O", 0.5657, 0.5959, 0.8303], ["O", 0.4298, 0.9769, 0.8416], ["O", 0.2689, 0.5102, 0.8211], ["Zr", 0.5189, 0.449, 0.7968], ["O", 0.6618, 0.932, 0.7808], ["O", 0.8407, 0.5977, 0.7206], ["N", 0.9798, 0.9992, 0.6615], ["N", 0.1718, 0.6878, 0.9075], ["La", 0.7838, 0.1843, 0.7977], ["Zr", 0.7593, 0.6855, 0.7477], ["N", 0.3359, 0.9932, 0.9071], ["N", 0.6794, 0.6613, 0.9055], ["N", 0.6683, 0.3222, 0.9574], ["Zr", 0.4091, 0.6027, 0.8534], ["O", 0.1677, 0.829, 0.9587], ["Zr", 0.2386, 0.763, 0.745], ["O", 0.8334, 0.507, 0.9057], ["O", 0.0328, 0.5273, 0.6626], ["Zr", 0.0103, 0.6798, 0.6897], ["O", 0.538, 0.0787, 0.7893], ["Zr", 0.2055, 0.527, 0.6881], ["O", 0.87, 0.028, 0.8205], ["N", 0.5669, 0.8372, 0.8384], ["Zr", 0.6656, 0.3256, 0.87], ["N", 0.0123, 0.4849, 0.9528], ["Zr", 0.7021, 0.8114, 0.8125], ["O", 0.4817, 0.9979, 0.9597], ["O", 0.6018, 0.6642, 0.7769], ["Zr", 0.1571, 0.5001, 0.913], ["N", 0.6741, 0.8799, 0.6605], ["O", 0.9678, 0.2677, 0.9097], ["N", 0.4637, 0.2161, 0.7091], ["Zr", 0.3625, 0.1022, 0.8083], ["O", 0.3598, 0.4184, 0.8702], ["La", 0.8436, 0.9916, 0.9275], ["O", 0.3483, 0.2881, 0.8189], ["O", 0.646, 0.0304, 0.719], ["Zr", 0.8941, 0.6335, 0.8087], ["O", 0.5322, 0.3275, 0.9041], ["Zr", 0.0072, 0.6696, 0.9338], ["Zr", 0.0248, 0.9748, 0.8251], ["Zr", 0.5293, 0.6768, 0.9306], ["O", 0.3606, 0.6, 0.9019], ["O", 0.7198, 0.5125, 0.7836], ["O", 0.9204, 0.1476, 0.7045], ["Zr", 0.669, 0.4157, 0.7021], ["O", 0.8369, 0.6391, 0.9603], ["N", 0.8349, 0.6764, 0.6649], ["La", 0.7474, 0.1769, 0.6796], ["O", 0.9872, 0.3322, 0.8227], ["O", 0.175, 0.1517, 0.9031], ["Zr", 0.4515, 0.621, 0.7421], ["O", 0.1462, 0.3383, 0.6608], ["O", 0.8244, 0.1543, 0.9611], ["O", 0.7247, 0.297, 0.726], ["N", 0.4791, 0.9971, 0.6653], ["N", 0.6321, 0.7665, 0.7191], ["Zr", 0.4501, 0.8728, 0.8035], ["O", 0.1525, 0.0716, 0.7894], ["Zr", 0.4947, 0.1612, 0.9328], ["O", 0.6671, 0.8358, 0.959], ["Zr", 0.1086, 0.5546, 0.8318], ["O", 0.8009, 0.0289, 0.8795], ["O", 0.6645, 0.1823, 0.9052], ["O", 0.3514, 0.6982, 0.7175], ["O", 0.0793, 0.4473, 0.8719], ["O", 0.02, 0.0066, 0.9592], ["Zr", 0.6017, 0.9903, 0.8698], ["O", 0.4948, 0.2309, 0.8476], ["La", 0.1512, 0.2942, 0.7951], ["O", 0.3685, 0.7154, 0.7729], ["Zr", 0.8479, 0.681, 0.8773], ["N", 0.8959, 0.8938, 0.728], ["O", 0.2804, 0.145, 0.6622], ["Zr", 0.3048, 0.2254, 0.8665], ["N", 0.0324, 0.6931, 0.8473], ["Zr", 0.8333, 0.3054, 0.9359], ["O", 0.2926, 0.4355, 0.7148], ["O", 0.2914, 0.7194, 0.847], ["Zr", 0.6603, 0.4973, 0.934], ["Zr", 0.807, 0.8319, 0.6828], ["O", 0.8462, 0.7893, 0.8405], ["O", 0.5629, 0.4982, 0.7284], ["Zr", 0.5076, 0.8363, 0.6876], ["Zr", 0.7943, 0.0054, 0.7393], ["O", 0.1009, 0.1811, 0.8474], ["O", 0.1756, 0.1362, 0.726], ["N", 0.452, 0.2428, 0.7698], ["N", 0.2081, 0.0124, 0.845], ["Zr", 0.0946, 0.1633, 0.686], ["O", 0.394, 0.948, 0.7256], ["N", 0.0089, 0.824, 0.9047], ["O", 0.7598, 0.5003, 0.8463], ["N", 0.5119, 0.5176, 0.9565], ["Zr", 0.3736, 0.3048, 0.7342], ["Zr", 0.9539, 0.2232, 0.8632], ["O", 0.3482, 0.6777, 0.9578], ["O", 0.9278, 0.1647, 0.7654], ["O", 0.3317, 0.1492, 0.9584], ["O", 0.2724, 0.8934, 0.7841], ["Zr", 0.3528, 0.8341, 0.9302], ["Zr", 0.5368, 0.1413, 0.7422], ["N", 0.696, 0.3492, 0.6636], ["O", 0.3649, 0.4365, 0.7696], ["N", 0.3562, 0.6669, 0.6617]]}, "definitions": "The barrier for holes is the channel's valence edge less the insulator's, and that for electrons is the insulator's conduction edge less the channel's. By our own rule, the glass's valence edge passes over one filled level for every 20 anions, which in oxides usually puts it 0.2 to 0.7 eV under the highest, and with nitrogen can put it further. Its conduction edge passes over up to as many empty levels that are spread over fewer than ten atoms.", "run_times": ["r²SCAN and HSE06 on the channel's crystal (4 atoms): 11 s on 16 vCPUs (Intel Xeon).", "melt, quench and vibrations of the glass with PET-MAD, 6 runs (105 atoms): 1,025 to 2,297 s each on 4 vCPUs (AMD EPYC, Intel Xeon).", "r²SCAN relaxation of the glass in the DFT code, 6 runs (105 atoms): 281 to 711 s each on 16 vCPUs (AMD EPYC, Intel Xeon).", "levels of the glass in the DFT code, once with HSE06 and twice with dielectric-dependent PBE0, 6 runs (105 atoms): 314 to 568 s each on 16 vCPUs (AMD EPYC, Intel Xeon).", "melt and quench of the insulator on the channel with PET-MAD, 10 runs (284 atoms): 699 to 1,599 s each on 16 vCPUs (AMD EPYC, Intel Xeon).", "r²SCAN relaxation of the stack in the DFT code, 10 runs (374 atoms): 461 to 2,555 s each on 16 vCPUs (AMD EPYC, Intel Xeon)."]}